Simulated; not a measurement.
{"formula": "CaY2ScS4", "space_group": "P2/m", "property": "optical response and colour of a metal", "method": {"name": "r²SCAN", "program": "dft", "known_error": "In our tests on 21 metals, its reflectance near 633 nm missed the measured one by 4 percentage points in the median, but by 19 to 28 in copper, TiN and AuAl₂, and in an earlier test by 38 in VN."}, "notes": ["The spectrum is that of independent particles, without local fields or spin–orbit coupling. The free electrons' damping isn't calculated, but taken as 0.1 eV. The transitions between bands are smeared by 0.1 eV, and their lifetimes, which would smooth peaks and dips, are left out.", "A reflectance is a flat surface's at normal incidence, and the colour is that of its mirror reflection in daylight. They and ε are means over polarisations. The film is free-standing and has that mean ε, and the sunlight is AM1.5G. The sphere is far smaller than the wavelength, and a value for a range is a mean over photon energy. The dip is the lowest clear local minimum from 390 to 750 nm, and its place is only rough.", "The lowest plasmon is taken as the first energy at which ε₁ rises through zero with an ε₂ under 2, or under 5 if that zero is sharp. The strongest peak of energy loss can lie far higher."], "structure": {"cell": {"a": 6.706, "b": 3.868, "c": 6.717, "beta": 109.3}, "sites": [["Ca", "1a", 0, 0, 0], ["Y", "1e", 0.5, 0.5, 0], ["Y", "1g", 0.5, 0, 0.5], ["Sc", "1f", 0, 0.5, 0.5], ["S", "2m", 0.2404, 0, 0.7399], ["S", "2n", 0.2463, 0.5, 0.2564]], "relaxed_in": "r²SCAN", "starting_structure": "a calculated one from the Alexandria database"}, "values": {"unscreened_plasma_energy_of_free_electrons_eV": 4.96, "least_unscreened_plasma_energy_over_polarisations_eV": 4.68, "polarisation_of_plasmon_and_onset": "in the direction in which the crystal conducts best", "lowest_plasmon_eV": 2.57, "interband_onset_eV": null, "width_of_clear_window_above_plasmon_eV": 1.15, "reflectance_percent": {"450 nm": 4, "550 nm": 58, "633 nm": 73, "650 nm": 75}, "permittivity_at_633_nm": {"ε1": -4.1, "ε2": 1.7}, "dip_in_reflectance": {"wavelength_nm": 440, "reflectance_percent": 3}, "interband_ε2": {"0.5 eV": 43, "0.75 eV": 12, "1 eV": 4.2, "1.25 eV": 2.5, "1.5 eV": 2.0, "2 eV": 1.3, "3 eV": 0.67, "5 eV": 4.2}, "plasmonic_quality_−ε1/ε2_at_633_nm": 2.4, "colour_CIELAB": {"L*": 79, "a*": 0, "b*": 77, "C*": 77}, "sunlight_absorbed_by_an_opaque_piece_percent": 33, "daylight_through_a_10_nm_film_percent": 85, "width_of_hyperbolic_range_eV": 0.0, "absorption_of_a_small_sphere_in_water_um2_per_um3": {"400 to 700 nm": 48, "700 to 1350 nm": 7.9}, "mean_interband_ε2_from_800_to_2500_nm": 9.1}, "ground_state": {"method": "r²SCAN", "program": "dft", "energy_above_hull_meV_per_atom": 41, "magnetic_order": "none"}, "notes_on_the_results": {"notes": ["The free electrons' plasma energy is 4.96 eV (5.3 along b, 4.9 along a and 4.7 perpendicular to the ab plane). The plasmon is given for light polarised in the direction in which the crystal conducts best. With the transitions between bands, the lowest plasmon lies at 2.57 eV, where that polarisation's ε₁ rises through zero and ε₂, with the free electrons' part, is 0.89.", "For light polarised in the direction in which the crystal conducts best, the ε₂ of the transitions between bands is already over 1 at 0.3 eV, the lowest energy that is looked at, so no onset is given. But it falls under 1 higher up. Counting only energies below 5 eV, it stays there longest from 2.11 eV, and that stretch ends at 3.72 eV. It stays under 1 from the plasmon up to 3.72 eV, which is a clear window of 1.15 eV.", "At 633 nm, depending on the polarisation, the reflectance runs from 71 to 75%, a contrast of 4 points.", "Between 0.5 and 5 eV, a small sphere of it in water absorbs with its most prominent peak at 2.05 eV, where its cross-section for each volume is 136 μm² per μm³ and ε is −3.3 + 1.4i for the polarisation that absorbs most. The sphere's plasmon needs ε₁ near −3.5 and a small ε₂.", "From 2.50 eV to 2.62 eV, ε₁ is negative for one polarisation and positive for another. But to count as hyperbolic it has to be larger in size than ε₂ in both, and no such range is 0.05 eV wide. Within that stretch it comes nearest at 2.56 eV, where ε is −0.35 + 0.93i at 7° from c and 0.32 + 0.80i nearly perpendicular to the bc plane."]}, "run_times": {"this_property": ["r²SCAN single point with independent-particle optics (8 atoms, 384 k-points, 192-point k-mesh for the optics, 103 bands, k·p interpolation between the k-points): 70 s on 4 vCPUs (AMD EPYC)."]}}